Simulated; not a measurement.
{"material": "amorphous SiO₂/largely crystalline HfO₂ with an oxide layer of 50% In and 50% Ti", "family": "dipole layers between amorphous silica and largely crystalline hafnia", "design": {"dopant": "In", "codopant": "Ti", "share": 50}, "added_cations_1e14_per_cm2": {"In": 3.63, "Ti": 3.63}, "method": "Learned potentials made this structure. NEP89 quenched the two films, and PET-MAD relaxed them, and then, with every mass set to 25 u, melted the middle of the stack at 5000 K, held it at 3200 K for 4.5 ps, cooled it to 1400 K in 9 ps and then to 100 K, and relaxed it. r²SCAN at 500 eV (PAW, Γ point, dipole correction) then relaxed it for up to 12 steps, towards 0.12 eV/Å. Atoms tagged 0 stayed where the potentials put them, and those tagged 2 moved as one body. The undoped stacks' and crystalline oxides' values were calculated beforehand in the DFT code, with the same PAW files. A threshold shift is the vacuum step of a blank, which is the same stack with a layer of HfO₂, less this stack's.", "check_against_measurements": "This method missed its check: for six elements, differences between mean shifts were 0.32 V off, where 0.25 was allowed and predicting no change gives 0.44. That supports a large change's direction, and not its size. The other quantities are unchecked. No measured shift was compared for In. Measured with Ti alone, in other stacks: about +0.25 V for 1 nm of its oxide (Maeng et al., Applied Physics Letters 96, 082905, 2010).", "limits": "There is no silicon channel, gate metal or fixed charge, and the layer was put at the interface by hand. The potentials have no explicit long-range electrostatics. PET-MAD's energies favour large dipoles more than r²SCAN's do, so it probably exaggerates differences between layers. The slab's free faces can set its gap. The melt's height is fixed by an assumed volume for each oxide, which the added thickness mostly repeats.", "note": "This is one small glass. Its step scatters from glass to glass by 0.6 to 1.2 V, depending on the layer, so only the mean of many is a prediction. A state's shares are as the DFT code divides it among the atoms, and another division would give other shares.", "zero_of_the_shifts": "The blank only adds HfO₂ to HfO₂, which should shift nothing, yet its vacuum step lies 0.26 ± 0.05 V from that of the stack with no layer, for an unknown cause. So the zero of these shifts is unsure by about that much, and those from the blank were mostly more negative than the measured ones. This layer's mean shift is negative from the blank and positive from the stack with no layer, so the calculation doesn't show which way it moves a threshold.", "threshold_shift_of_all_cells_V": {"mean": -0.048, "standard_error": 0.059, "cells": 126, "mean_from_the_stack_with_no_layer": 0.223}, "r2SCAN": {"vacuum_step_hafnia_less_silica_eV": -1.738, "slab_gap_eV": 3.125, "highest_filled_state_shares": {"O": 0.94, "Si": 0.01, "Hf": 0.02, "In": 0.01, "Ti": 0.0}, "lowest_empty_state_shares": {"O": 0.22, "Si": 0.0, "Hf": 0.03, "In": 0.02, "Ti": 0.73}, "threshold_shift_V": 0.508, "largest_force_left_eV_per_angstrom": 1.008, "dopants": {"In": {"effective_coordination_number": 4.31, "oxygen_bond_angstrom": 2.087, "share_of_its_oxygens_on_Si": 0.33, "share_of_its_oxygens_on_Hf": 0.83}, "Ti": {"effective_coordination_number": 4.51, "oxygen_bond_angstrom": 1.869, "share_of_its_oxygens_on_Si": 0.17, "share_of_its_oxygens_on_Hf": 0.72}}, "Si_O_Si_bridges": 42, "oxygens_on_one_Si": 12, "O_O_bonds": 0}, "structure_from_the_learned_potentials": {"cell_angstrom": [10.5, 10.5, 29.0], "elements": "O Si O O Si Si O O O O O Si O Si O Si O O Si O O O O Si Si O Si O Si O Si O O O Si Si O O Si O O O Si O Si O Si Si Si O O O Si Si O O O Si O O O O O O O Si O O O O O O O O O Hf Hf O O O O O O O O Hf O O O O O O O Hf O O O O O O Hf Hf O O O O Hf O Hf Hf O O O Hf Hf O O O O Hf O O O Hf O Hf O O O Hf Hf Hf O Hf O Hf O Hf Hf Hf Hf O O Hf In O Ti O O In O Ti O O O O O In O Ti Ti O O O O In", "tags": "1000001100100110001011011011110010101011100100010011000011100010000010102122111222221221122212122111122111111221111212211121222222222211112211111111111111111111111111", "positions_angstrom": [[8.383, 9.415, 9.666], [5.124, 1.172, 6.249], [5.323, 3.706, 8.587], [8.865, 1.651, 5.952], [7.66, 2.62, 6.471], [10.136, 1.412, 6.922], [7.154, 4.229, 11.701], [3.09, 0.334, 10.637], [8.237, 4.099, 6.219], [4.528, 6.225, 8.593], [10.497, 7.965, 12.37], [8.641, 9.618, 8.079], [7.549, 8.554, 5.228], [1.841, 1.107, 11.426], [2.566, 2.532, 11.707], [0.167, 6.698, 8.613], [8.772, 8.165, 7.377], [3.753, 8.69, 9.054], [2.669, 9.84, 9.411], [9.89, 0.076, 7.801], [0.94, 3.874, 10.091], [1.592, 0.477, 12.903], [0.75, 8.021, 7.817], [9.158, 6.984, 12.455], [0.95, 7.992, 11.019], [2.434, 0.303, 8.113], [7.244, 8.717, 10.632], [7.979, 7.594, 11.552], [2.236, 3.95, 11.021], [3.396, 4.429, 10.031], [5.025, 7.752, 8.638], [9.002, 6.321, 5.409], [5.975, 1.82, 10.326], [10.246, 2.674, 7.951], [8.744, 3.948, 11.668], [6.013, 2.256, 8.784], [5.663, 7.612, 14.969], [3.163, 4.462, 7.19], [10.419, 2.737, 9.614], [2.039, 4.922, 12.286], [6.458, 9.777, 11.526], [3.552, 1.296, 5.869], [1.809, 5.321, 6.888], [2.43, 7.436, 11.279], [9.44, 5.14, 6.437], [1.423, 5.681, 8.441], [2.34, 0.419, 6.503], [8.629, 1.827, 13.779], [8.935, 7.883, 5.769], [7.305, 10.165, 7.355], [1.254, 9.289, 10.091], [9.293, 2.653, 12.537], [4.047, 4.688, 8.582], [1.264, 8.144, 6.268], [5.156, 1.198, 7.887], [0.493, 4.634, 6.167], [6.208, 7.905, 9.7], [5.914, 4.471, 12.709], [9.033, 3.384, 10.173], [9.471, 5.82, 7.915], [0.996, 1.225, 6.098], [10.416, 8.448, 5.364], [9.385, 5.385, 12.18], [2.024, 6.709, 6.021], [6.22, 2.295, 5.759], [6.49, 9.203, 6.306], [7.465, 2.416, 8.075], [5.609, 8.139, 7.162], [10.435, 7.05, 10.136], [2.268, 9.375, 5.981], [0.542, 1.41, 10.407], [5.518, 10.246, 5.572], [4.501, 5.16, 23.722], [7.006, 1.792, 16.541], [6.985, 10.409, 21.955], [8.46, 3.41, 23.342], [9.818, 7.014, 19.643], [5.693, 8.575, 20.137], [9.396, 0.586, 14.658], [1.735, 3.406, 21.956], [4.503, 8.658, 23.719], [6.982, 3.411, 21.959], [9.708, 3.418, 21.754], [4.503, 1.659, 23.719], [7.227, 1.208, 13.355], [5.87, 5.16, 22.249], [4.461, 10.412, 21.762], [5.418, 3.467, 18.182], [1.953, 4.942, 16.063], [1.736, 6.906, 21.958], [2.061, 1.654, 23.769], [9.755, 1.662, 23.708], [5.712, 1.686, 20.182], [0.622, 5.157, 22.241], [8.026, 6.469, 18.903], [7.315, 8.661, 23.77], [2.06, 5.154, 23.771], [5.643, 6.99, 18.055], [1.29, 1.898, 15.578], [2.572, 3.61, 18.058], [1.567, 8.784, 17.461], [0.625, 8.656, 22.239], [4.457, 6.912, 21.764], [5.572, 5.254, 20.072], [0.449, 10.354, 17.862], [8.542, 3.0, 14.901], [6.819, 1.892, 18.47], [0.432, 1.702, 20.171], [5.681, 1.002, 12.133], [0.626, 1.656, 22.238], [7.316, 1.659, 23.769], [0.584, 8.454, 15.84], [3.326, 1.539, 19.403], [10.025, 10.436, 19.612], [4.021, 3.423, 19.581], [2.061, 8.658, 23.77], [3.851, 2.431, 15.487], [6.984, 6.909, 21.96], [1.738, 10.407, 21.953], [7.145, 6.542, 15.353], [2.934, 9.701, 15.973], [3.05, 5.456, 19.461], [9.754, 5.162, 23.715], [9.792, 3.272, 19.529], [9.756, 8.658, 23.71], [8.461, 6.908, 23.343], [4.456, 3.415, 21.764], [9.708, 6.911, 21.754], [7.314, 5.159, 23.772], [3.206, 3.406, 23.348], [8.462, 10.408, 23.34], [5.873, 1.659, 22.248], [9.711, 10.41, 21.754], [3.208, 10.406, 23.345], [8.645, 8.901, 19.345], [6.987, 8.515, 18.352], [2.861, 6.996, 14.012], [4.267, 7.092, 19.509], [3.207, 6.906, 23.348], [5.874, 8.66, 22.247], [4.437, 10.463, 19.662], [0.647, 6.906, 18.1], [7.838, 3.728, 19.097], [2.786, 0.698, 14.557], [9.737, 2.007, 16.317], [0.097, 5.119, 20.027], [2.381, 3.202, 16.296], [5.334, 3.005, 13.127], [4.89, 5.595, 12.208], [6.133, 3.052, 15.229], [0.525, 8.647, 20.129], [1.988, 5.568, 17.813], [4.336, 0.371, 13.465], [8.681, 7.224, 14.039], [3.247, 8.902, 19.091], [6.51, 4.951, 14.17], [10.395, 3.327, 17.67], [3.8, 7.842, 15.537], [3.068, 7.029, 17.349], [3.191, 6.291, 12.474], [6.734, 5.136, 18.535], [6.017, 10.352, 18.288], [7.892, 8.229, 16.495], [8.682, 1.325, 18.962], [6.915, 5.069, 16.689], [9.328, 9.004, 15.12]]}, "structure_after_r2SCAN": {"cell_angstrom": [10.5, 10.5, 29.0], "elements": "O Si O O Si Si O O O O O Si O Si O Si O O Si O O O O Si Si O Si O Si O Si O O O Si Si O O Si O O O Si O Si O Si Si Si O O O Si Si O O O Si O O O O O O O Si O O O O O O O O O Hf Hf O O O O O O O O Hf O O O O O O O Hf O O O O O O Hf Hf O O O O Hf O Hf Hf O O O Hf Hf O O O O Hf O O O Hf O Hf O O O Hf Hf Hf O Hf O Hf O Hf Hf Hf Hf O O Hf In O Ti O O In O Ti O O O O O In O Ti Ti O O O O In", "tags": "1000001100100110001011011011110010101011100100010011000011100010000010102122111222221221122212122111122111111221111212211121222222222211112211111111111111111111111111", "positions_angstrom": [[8.367, 9.448, 9.669], [5.124, 1.172, 6.249], [5.323, 3.706, 8.587], [8.865, 1.651, 5.952], [7.66, 2.62, 6.471], [10.136, 1.412, 6.922], [7.17, 4.428, 11.578], [3.112, 0.364, 10.627], [8.237, 4.099, 6.219], [4.528, 6.225, 8.593], [10.486, 8.056, 12.328], [8.641, 9.618, 8.079], [7.549, 8.554, 5.228], [1.813, 1.107, 11.383], [2.469, 2.546, 11.727], [0.167, 6.698, 8.613], [8.772, 8.165, 7.377], [3.753, 8.69, 9.054], [2.69, 9.854, 9.403], [9.89, 0.076, 7.801], [0.91, 3.904, 10.106], [1.531, 0.434, 12.826], [0.75, 8.021, 7.817], [9.193, 7.016, 12.372], [0.945, 8.066, 10.996], [2.434, 0.303, 8.113], [7.235, 8.758, 10.639], [7.978, 7.607, 11.508], [2.22, 3.971, 11.023], [3.387, 4.392, 10.015], [5.025, 7.752, 8.638], [9.002, 6.321, 5.409], [6.032, 1.801, 10.299], [10.246, 2.674, 7.951], [8.725, 4.012, 11.682], [6.013, 2.256, 8.784], [5.607, 7.85, 14.779], [3.163, 4.462, 7.19], [10.41, 2.746, 9.614], [2.085, 4.977, 12.269], [6.488, 9.81, 11.601], [3.552, 1.296, 5.869], [1.809, 5.321, 6.888], [2.422, 7.532, 11.286], [9.44, 5.14, 6.437], [1.423, 5.681, 8.441], [2.34, 0.419, 6.503], [8.494, 1.933, 13.942], [8.935, 7.883, 5.769], [7.305, 10.165, 7.355], [1.253, 9.349, 10.06], [9.152, 2.861, 12.754], [4.047, 4.688, 8.582], [1.264, 8.144, 6.268], [5.156, 1.198, 7.887], [0.493, 4.634, 6.167], [6.179, 7.963, 9.721], [5.858, 4.662, 12.478], [9.03, 3.308, 10.248], [9.471, 5.82, 7.915], [0.996, 1.225, 6.098], [10.416, 8.448, 5.364], [9.454, 5.435, 12.101], [2.024, 6.709, 6.021], [6.22, 2.295, 5.759], [6.49, 9.203, 6.306], [7.465, 2.416, 8.075], [5.609, 8.139, 7.162], [10.454, 7.084, 10.129], [2.268, 9.375, 5.981], [0.539, 1.407, 10.358], [5.518, 10.246, 5.572], [4.358, 5.533, 23.444], [6.091, 1.959, 16.266], [6.842, 10.782, 21.677], [8.317, 3.782, 23.064], [9.648, 7.386, 19.394], [5.541, 8.898, 19.882], [9.218, 0.529, 14.448], [1.592, 3.779, 21.678], [4.36, 9.031, 23.441], [6.839, 3.783, 21.681], [9.565, 3.791, 21.476], [4.36, 2.032, 23.442], [6.993, 1.592, 13.412], [5.727, 5.533, 21.971], [4.318, 10.784, 21.484], [5.359, 3.911, 17.964], [1.544, 5.261, 15.923], [1.592, 7.279, 21.68], [1.918, 2.027, 23.492], [9.612, 2.034, 23.43], [5.652, 2.037, 19.859], [0.479, 5.529, 21.963], [7.858, 6.815, 18.816], [7.172, 9.033, 23.492], [1.917, 5.527, 23.493], [5.488, 7.28, 17.799], [1.07, 1.961, 15.464], [2.587, 4.029, 17.76], [1.504, 9.075, 17.365], [0.482, 9.028, 21.961], [4.314, 7.284, 21.486], [5.428, 5.622, 19.851], [0.294, 10.649, 17.618], [8.506, 2.842, 15.275], [6.638, 2.216, 18.057], [0.164, 2.031, 19.901], [5.626, 1.04, 12.074], [0.482, 2.028, 21.96], [7.173, 2.031, 23.491], [0.681, 8.791, 15.638], [3.242, 1.893, 19.13], [9.785, 10.754, 19.368], [3.933, 3.8, 19.328], [1.918, 9.03, 23.492], [3.332, 2.837, 15.13], [6.841, 7.282, 21.682], [1.595, 10.78, 21.675], [7.051, 6.678, 15.066], [2.944, 9.984, 15.963], [2.879, 5.769, 19.325], [9.611, 5.534, 23.437], [9.749, 3.685, 19.192], [9.612, 9.03, 23.432], [8.318, 7.28, 23.065], [4.312, 3.787, 21.486], [9.565, 7.283, 21.476], [7.17, 5.532, 23.494], [3.063, 3.778, 23.07], [8.318, 10.78, 23.062], [5.73, 2.031, 21.97], [9.568, 10.783, 21.476], [3.065, 10.778, 23.068], [8.452, 9.226, 19.19], [6.859, 8.759, 18.078], [2.916, 7.012, 14.029], [4.138, 7.377, 19.278], [3.064, 7.278, 23.07], [5.73, 9.032, 21.97], [4.353, 10.795, 19.373], [0.477, 7.275, 17.868], [7.798, 3.971, 18.814], [2.577, 0.896, 14.498], [9.765, 1.806, 16.455], [0.003, 5.49, 19.741], [1.9, 3.507, 16.175], [5.086, 3.231, 12.633], [4.938, 5.888, 12.006], [5.464, 2.918, 14.658], [0.399, 9.048, 19.818], [1.821, 5.885, 17.636], [4.28, 0.746, 13.532], [8.716, 7.222, 13.945], [3.128, 9.242, 18.865], [6.341, 4.973, 14.039], [10.606, 3.53, 17.438], [3.769, 8.151, 15.422], [2.936, 7.289, 17.202], [3.204, 6.38, 12.449], [6.654, 5.414, 18.31], [5.961, 10.622, 18.073], [7.839, 8.402, 16.299], [8.595, 1.55, 18.234], [7.083, 5.491, 16.583], [9.356, 9.038, 14.931]]}, "run_times": ["melt and quench of 2 cells with the learned potential PET-MAD, 64 runs (166 atoms): 2,006 to 6,057 s each on 4 vCPUs (AMD EPYC, Intel Xeon).", "r²SCAN relaxation, 127 runs (166 atoms): 87 to 971 s each on 16 vCPUs (AMD EPYC, Intel Xeon).", "HSE06 single point, 4 runs (166 atoms): 554 to 1,938 s each on 16 vCPUs (AMD EPYC, Intel Xeon)."]}